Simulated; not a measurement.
{"title": "Infrared bands before and after a step. First ligand exchange, on hydroxylated α-Al₂O₃(0001), with 15.3 bridging OH per nm²: SiMe₃(NMe₂) binds at O–H and loses NMe₂ as HNMe₂", "sort": "first ligand exchange", "process": "Steps of this sort occur in an inhibitor's adsorption for area-selective deposition. These molecules and this surface are one of many combinations that were calculated for comparison, and need not be a working process.", "equation": "O–H* + SiMe₃(NMe₂) → O–SiMe₃* + HNMe₂", "notation": "A star marks what is bound to the surface. Me is methyl and NMe₂ is dimethylamido.", "surface": "hydroxylated α-Al₂O₃(0001), with 15.3 bridging OH per nm²", "molecules": ["SiMe₃(NMe₂), (dimethylamino)trimethylsilane (DMATMS)", "HNMe₂, dimethylamine"], "series": [{"series": "on several surfaces: SiMe₃(NMe₂) binds at X–H and loses NMe₂ as HNMe₂", "what_changes": "the surface", "here": "hydroxylated α-Al₂O₃(0001), with 15.3 bridging OH per nm²"}, {"series": "on hydroxylated α-Al₂O₃(0001), with 15.3 bridging OH per nm²: SiMe₃L binds at O–H and loses L as HL", "what_changes": "the ligand L", "here": "NMe₂"}, {"series": "on hydroxylated α-Al₂O₃(0001), with 15.3 bridging OH per nm²: a precursor of Si binds at O–H and loses NMe₂ as HNMe₂", "what_changes": "the rest of the precursor", "here": "SiMe₃(NMe₂)"}], "method": {"structures": "The slab was cut from the bulk crystal, with 4 Al–O₃–Al layers, of which the lowest is held. Each outer Al was replaced by three H. Its back is bare and relaxed. The cell has r²SCAN+rVV10's own lattice constants. A learned potential (or in a few steps a rule) proposed the step's product, and r²SCAN+rVV10 in our DFT code relaxed it and the surface before the step. Lower forms may exist. The periodic cell is 12.58 by 12.58 Å at 120°, with about 10 Å of vacuum along z. For this record each method relaxed all but the 35 held atoms again, in that same cell, by our quasi-Newton optimiser on VASP's forces, to 0.015 eV/Å unless a doubt says otherwise.", "dft": "Plane-wave PAW DFT in VASP 6.6.1, with a cutoff of 520 eV, the Γ point alone, Gaussian smearing of 0.01 eV, a dipole correction, and no spin unless a note says so. A value is r²SCAN+rVV10's unless it names another method.", "vibrations": "Each method's force constants are from central differences of its forces, at ±0.03 Å, or ±0.015 Å for an H on C, N, O, F or another H. Only the atoms whose positions are listed move: the added and the reacting groups, some other groups whose bond to H the step stretches, shortens or turns, and some of the atoms that hold them. The others are held in place, and atoms that a translation of the slab relates share their constants.", "bands": "A band gathers nearby modes with one assignment, and gives their summed intensity and their mean wavenumber, weighted by the intensities of r²SCAN+rVV10's modes. Another method's modes, and those with every moving H replaced by D, are matched by overlap, and left out where that is poor. Modes under 300 cm⁻¹ aren't given, nor the slab's own, nor most that are dark because like groups move out of phase. A band's coupling is the kinetic energy that the held neighbours would have as free masses, as a share of its own. It's stated from 4%, where the band is less sure, and the band is left out from 8%, or from 30% for a ligand's own motion. Some that are given still lie among the slab's own phonons, and would mix with them.", "assignments": "Our code makes the assignments, by each bond's share of the potential energy and the bends' kinetic energies. Shares are rough for bends, and for bonds in a ring or a bridge, so a name with a share under half is unsure too. “On” lists a group's bonded neighbours, and a dash says nothing of a bond's order. Symmetric and antisymmetric compare a bridge's bonds to like atoms, and otherwise the like bonds of the atom that is named first. A skeletal bend changes the directions of the named atom's bonds to heavy atoms. Its share is scaled down above 1100 cm⁻¹, where such motion is mostly recoil. A group is called hydrogen-bonded if its H points towards a C, N, O or F within 2.2 Å, and weakly so within 2.6 Å. Those limits are 2.3 and 2.9 Å for a heavier chalcogen or halogen, and 1.8 and 2.05 Å for a hydride. A force constant is the Cartesian one between the bond's two atoms, along the bond, and not a valence one.", "intensities": "An intensity is the usual double-harmonic one, per mole of cells, for only the named directions of the field. The normal one is from the slope of the whole cell's dipole, so it includes the slab's screening, and is that for a field in the vacuum. That slope is found from the forces in fields of ±0.1 V/Å in PBEsol, and otherwise from the displacements. The in-plane one sums both directions, from PBEsol's Born charges by perturbation theory, with no dipole correction. These are rough on so few k-points, and what their sum misses zero by is taken off the slab's own heavy atoms. ", "anharmonicity": "“With anharmonicity” is an estimate for stretches of H, which takes each bond as a Morse oscillator whose exponent is from DFT's forces at ±0.06 Å, with one exponent for all of a carbon's H. It's rough for hydrogen-bonded groups."}, "known_errors": ["Against 27 measured bands of groups on oxides and nitrides, mostly as powders or films, r²SCAN+rVV10's wavenumbers (with anharmonicity for stretches of H, and otherwise harmonic) are a median 1.5% off, or 27 cm⁻¹, with 11 too high. 25 are within 6%, and the worst is 9% off. Of 24 differences of 20 cm⁻¹ or more between like bands, 19 have the right sign, and their median error is 60%. 2 more measured bands couldn't be matched with a calculated one. 1 hadn't finished, and couldn't turn the verdict. That missed our marks, which were a median of 2.5%, nine in ten within 6%, four signs in five, and differences to 50%.", "Intensities weren't checked on surfaces. In 21 measured bands of 8 small gases, r²SCAN+rVV10's are a median 18% off, and lie between 0.7 and 1.6 times the measured ones, which are themselves unsure by 10 to 20%.", "On 10 structures, letting one more shell of atoms move moved the bands above 1200 cm⁻¹ by a median of under 0.1% (at most 0.9%), and moved or split the lower ones by a median 0.7% (at most 7.4%). The former's intensities of over 10 km/mol changed by a median of under 1% (at most 87%).", "On 10 structures, a cutoff of 800 eV with finer grids (or on a metal a finer k-mesh and semicore shells) moved the bands above 1200 cm⁻¹ by a median 0.4% (at most 0.9%), and moved or split the lower ones by a median 0.2% (at most 2.1%). The former's intensities of over 10 km/mol changed by a median 3% (at most 25%).", "Wavenumbers are unscaled, and are for this one structure at rest, with its periodic images moving in phase. Overtones, Fermi resonances, line widths, temperature, other conformers and sites, and coupling to groups that are held are all left out."], "before_the_step": {"moving_atoms": "H₅O₅", "modes_given": "11 of 30", "bands": [{"assignment": "O–H stretch of OH on two Al", "at": "O121 O122 O124", "modes": 3, "harmonic_per_cm": {"r²SCAN+rVV10": 3865, "rev-vdW-DF2": 3732, "PBEsol": 3757}, "with_anharmonicity_per_cm": 3678, "harmonic_with_D_per_cm": 2813, "bond_Å": {"r²SCAN+rVV10": 0.957, "rev-vdW-DF2": 0.968, "PBEsol": 0.968}, "force_constant_eV_per_Å2": 51.1}, {"assignment": "O–H stretch of OH on two Al", "at": "O114", "modes": 1, "harmonic_per_cm": {"r²SCAN+rVV10": 3806, "rev-vdW-DF2": 3672, "PBEsol": 3674}, "with_anharmonicity_per_cm": 3619, "harmonic_with_D_per_cm": 2769, "bond_Å": {"r²SCAN+rVV10": 0.961, "rev-vdW-DF2": 0.972, "PBEsol": 0.973}, "force_constant_eV_per_Å2": 49.2}, {"assignment": "O–H stretch of hydrogen-bonded OH on two Al", "at": "O132", "modes": 1, "harmonic_per_cm": {"r²SCAN+rVV10": 3584, "rev-vdW-DF2": 3429, "PBEsol": 3403}, "with_anharmonicity_per_cm": 3376, "harmonic_with_D_per_cm": 2609, "normal_intensity_km_per_mol": {"r²SCAN+rVV10": 0.3, "rev-vdW-DF2": 0.2, "PBEsol": 0.2}, "bond_Å": {"r²SCAN+rVV10": 0.973, "rev-vdW-DF2": 0.986, "PBEsol": 0.989}, "force_constant_eV_per_Å2": 43.7, "hydrogen_bond": "2.08 Å from H to O"}, {"assignment": "bend of OH on two Al", "at": "O114 O132", "modes": 3, "harmonic_per_cm": {"r²SCAN+rVV10": 923, "rev-vdW-DF2": 909, "PBEsol": 899}, "range_per_cm": [910, 951], "by_field_per_cm": {"normal": 944, "in_plane": 922}, "harmonic_with_D_per_cm": 692}, {"assignment": "bend of OH on two Al", "at": "O122 O124", "coupling_percent": 8, "modes": 2, "harmonic_per_cm": {"r²SCAN+rVV10": 807, "rev-vdW-DF2": 791, "PBEsol": 778}, "range_per_cm": [806, 817], "harmonic_with_D_per_cm": 636}, {"assignment": "bend of OH on two Al", "at": "O114 O121 O124", "coupling_percent": 6, "modes": 1, "harmonic_per_cm": {"r²SCAN+rVV10": 761, "rev-vdW-DF2": 747, "PBEsol": 736}, "harmonic_with_D_per_cm": 606, "normal_intensity_km_per_mol": {"r²SCAN+rVV10": 3.8, "rev-vdW-DF2": 4.9, "PBEsol": 7.6}, "in_plane_intensity_km_per_mol": {"PBEsol": 580}}], "strongest_left_out_for_their_coupling": ["Al–O stretch of OH on two Al", "bend of OH on two Al", "skeletal bend at OH on two Al"], "agreement": "rev-vdW-DF2's wavenumbers lie a mean 2.8% below r²SCAN+rVV10's, and it agrees on the order of 4 of 4 pairs of bands 20 to 200 cm⁻¹ apart. PBEsol's wavenumbers lie a mean 3.5% below r²SCAN+rVV10's, and it agrees on the order of 4 of 4 pairs of bands 20 to 200 cm⁻¹ apart.", "positions_Å": "O114 1.55 6.67 11.35; O121 0.62 4.21 11.31; O122 -0.28 8.88 11.31; O124 4.21 7.32 11.31; O132 -0.42 1.54 11.37; H135 1.95 6.38 12.18; H141 0.79 4.47 12.22; H142 -0.11 9.14 12.22; H144 4.38 7.58 12.22; H148 0.33 2.16 11.39"}, "after_the_step": {"moving_atoms": "Al₂SiC₃H₁₃O₅", "modes_given": "38 of 72", "bands": [{"assignment": "O–H stretch of weakly hydrogen-bonded OH on two Al", "at": "O122 O124", "modes": 2, "harmonic_per_cm": {"r²SCAN+rVV10": 3863, "rev-vdW-DF2": 3727, "PBEsol": 3716}, "range_per_cm": [3852, 3877], "by_field_per_cm": {"normal": 3866, "in_plane": 3858}, "with_anharmonicity_per_cm": 3672, "harmonic_with_D_per_cm": 2811, "bond_Å": {"r²SCAN+rVV10": 0.956, "rev-vdW-DF2": 0.967, "PBEsol": 0.969}, "force_constant_eV_per_Å2": 50.7, "hydrogen_bond": "2.24 Å from H to C"}, {"assignment": "O–H stretch of hydrogen-bonded OH on two Al", "at": "O121", "modes": 1, "harmonic_per_cm": {"r²SCAN+rVV10": 3779, "rev-vdW-DF2": 3611, "PBEsol": 3562}, "with_anharmonicity_per_cm": 3572, "harmonic_with_D_per_cm": 2752, "normal_intensity_km_per_mol": {"r²SCAN+rVV10": 1.2, "rev-vdW-DF2": 0.5, "PBEsol": 0.3}, "bond_Å": {"r²SCAN+rVV10": 0.96, "rev-vdW-DF2": 0.973, "PBEsol": 0.977}, "force_constant_eV_per_Å2": 48.6, "hydrogen_bond": "2.02 Å from H to O"}, {"assignment": "O–H stretch of hydrogen-bonded OH on two Al", "at": "O132", "modes": 1, "harmonic_per_cm": {"r²SCAN+rVV10": 3701, "rev-vdW-DF2": 3547, "PBEsol": 3503}, "with_anharmonicity_per_cm": 3499, "harmonic_with_D_per_cm": 2693, "normal_intensity_km_per_mol": {"r²SCAN+rVV10": 0.0, "rev-vdW-DF2": 0.1, "PBEsol": 0.1}, "bond_Å": {"r²SCAN+rVV10": 0.965, "rev-vdW-DF2": 0.976, "PBEsol": 0.98}, "force_constant_eV_per_Å2": 46.6, "hydrogen_bond": "2.00 Å from H to O"}, {"assignment": "antisymmetric C–H stretch of CH₃ on Si", "at": "C156 C160 C164", "modes": 6, "harmonic_per_cm": {"r²SCAN+rVV10": 3087, "rev-vdW-DF2": 3002, "PBEsol": 3028}, "range_per_cm": [3071, 3122], "by_field_per_cm": {"normal": 3083, "in_plane": 3089}, "with_anharmonicity_per_cm": 2958, "harmonic_with_D_per_cm": 2283, "normal_intensity_km_per_mol": {"r²SCAN+rVV10": 35, "rev-vdW-DF2": 32, "PBEsol": 21}, "in_plane_intensity_km_per_mol": {"PBEsol": 75}, "bond_Å": {"r²SCAN+rVV10": 1.094, "rev-vdW-DF2": 1.103, "PBEsol": 1.104}, "force_constant_eV_per_Å2": 30.0}, {"assignment": "symmetric C–H stretch of CH₃ on Si", "at": "C156 C160 C164", "modes": 3, "harmonic_per_cm": {"r²SCAN+rVV10": 2999, "rev-vdW-DF2": 2921, "PBEsol": 2935}, "range_per_cm": [2995, 3008], "by_field_per_cm": {"normal": 3007, "in_plane": 2996}, "with_anharmonicity_per_cm": 2870, "harmonic_with_D_per_cm": 2155, "normal_intensity_km_per_mol": {"r²SCAN+rVV10": 11, "rev-vdW-DF2": 11, "PBEsol": 10}, "in_plane_intensity_km_per_mol": {"PBEsol": 36}, "bond_Å": {"r²SCAN+rVV10": 1.095, "rev-vdW-DF2": 1.104, "PBEsol": 1.105}, "force_constant_eV_per_Å2": 29.8}, {"assignment": "antisymmetric deformation of CH₃ on Si", "at": "C156 C160 C164", "modes": 6, "harmonic_per_cm": {"r²SCAN+rVV10": 1475, "rev-vdW-DF2": 1433, "PBEsol": 1409}, "range_per_cm": [1437, 1485], "harmonic_with_D_per_cm": 1065, "normal_intensity_km_per_mol": {"r²SCAN+rVV10": 6.2, "rev-vdW-DF2": 6.0, "PBEsol": 8.0}, "in_plane_intensity_km_per_mol": {"PBEsol": 1.7}}, {"assignment": "umbrella of CH₃ on Si", "at": "C156 C160 C164", "modes": 3, "harmonic_per_cm": {"r²SCAN+rVV10": 1241, "rev-vdW-DF2": 1212, "PBEsol": 1182}, "range_per_cm": [1235, 1251], "by_field_per_cm": {"normal": 1250, "in_plane": 1238}, "harmonic_with_D_per_cm": 990, "normal_intensity_km_per_mol": {"r²SCAN+rVV10": 28, "rev-vdW-DF2": 25, "PBEsol": 31}, "in_plane_intensity_km_per_mol": {"PBEsol": 100}}, {"assignment": "bend of OH on two Al", "at": "O121 O132", "modes": 1, "harmonic_per_cm": {"r²SCAN+rVV10": 1071, "rev-vdW-DF2": 1073, "PBEsol": 1081}, "harmonic_with_D_per_cm": 788, "normal_intensity_km_per_mol": {"r²SCAN+rVV10": 0.8, "rev-vdW-DF2": 0.7, "PBEsol": 0.9}}, {"assignment": "Si–O stretch of O on two Al and Si", "at": "O114", "share_percent": 55, "mixed_with": "skeletal bend at Si on three C and O (21%)", "modes": 1, "harmonic_per_cm": {"r²SCAN+rVV10": 914, "rev-vdW-DF2": 882, "PBEsol": 883}, "harmonic_with_D_per_cm": 888, "bond_Å": {"r²SCAN+rVV10": 1.658, "rev-vdW-DF2": 1.675, "PBEsol": 1.671}, "force_constant_eV_per_Å2": 21.4}, {"assignment": "rock of CH₃ on Si", "at": "C156 C160 C164", "share_percent": 56, "mixed_with": "bend of OH on two Al (21%)", "modes": 4, "harmonic_per_cm": {"r²SCAN+rVV10": 838, "rev-vdW-DF2": 822, "PBEsol": 807}, "range_per_cm": [821, 862], "by_field_per_cm": {"normal": 854, "in_plane": 836}}, {"assignment": "bend of OH on two Al", "at": "O121 O122 O132", "share_percent": 80, "coupling_percent": 5, "modes": 2, "harmonic_per_cm": {"r²SCAN+rVV10": 830, "rev-vdW-DF2": 813, "PBEsol": 803}, "range_per_cm": [806, 835], "harmonic_with_D_per_cm": 657}, {"assignment": "bend of OH on two Al", "at": "O132", "coupling_percent": 7, "modes": 1, "harmonic_per_cm": {"r²SCAN+rVV10": 761, "rev-vdW-DF2": 767, "PBEsol": 777}}, {"assignment": "rock of CH₃ on Si", "at": "C156 C160 C164", "share_percent": 58, "modes": 2, "harmonic_per_cm": {"r²SCAN+rVV10": 757, "rev-vdW-DF2": 740, "PBEsol": 725}, "range_per_cm": [754, 776]}, {"assignment": "rock of CH₃ on Si", "at": "C156 C160 C164", "share_percent": 50, "mixed_with": "antisymmetric Si–C stretch of CH₃ on Si (21%); Al–O stretch of OH on two Al (15%)", "modes": 2, "harmonic_per_cm": {"r²SCAN+rVV10": 660, "rev-vdW-DF2": 648, "PBEsol": 638}, "harmonic_with_D_per_cm": 511}, {"assignment": "antisymmetric Si–C stretch of CH₃ on Si", "at": "C156 C160 C164", "share_percent": 50, "mixed_with": "Al–O stretch of OH on two Al (21%); rock of CH₃ on Si (15%)", "modes": 2, "harmonic_per_cm": {"r²SCAN+rVV10": 659, "rev-vdW-DF2": 643, "PBEsol": 645}, "range_per_cm": [655, 670], "bond_Å": {"r²SCAN+rVV10": 1.879, "rev-vdW-DF2": 1.89, "PBEsol": 1.882}, "force_constant_eV_per_Å2": 14.0}, {"assignment": "symmetric Si–C stretch of CH₃ on Si", "at": "C156 C160 C164", "share_percent": 55, "modes": 1, "harmonic_per_cm": {"r²SCAN+rVV10": 647, "rev-vdW-DF2": 628, "PBEsol": 628}, "normal_intensity_km_per_mol": {"r²SCAN+rVV10": 1.0, "rev-vdW-DF2": 1.8, "PBEsol": 0.9}, "bond_Å": {"r²SCAN+rVV10": 1.883, "rev-vdW-DF2": 1.894, "PBEsol": 1.887}, "force_constant_eV_per_Å2": 13.8}], "strongest_left_out_for_their_coupling": ["Al–O stretch of OH on two Al", "bend of OH on two Al", "symmetric Al–O stretch of OH on two Al", "antisymmetric Al–O stretch of OH on two Al", "skeletal bend at Al on six O", "symmetric Si–C stretch of CH₃ on Si"], "agreement": "rev-vdW-DF2's wavenumbers lie a mean 2.4% below r²SCAN+rVV10's, and it agrees on the order of 26 of 26 pairs of bands 20 to 200 cm⁻¹ apart. PBEsol's wavenumbers lie a mean 3.0% below r²SCAN+rVV10's, and it agrees on the order of 26 of 26 pairs of bands 20 to 200 cm⁻¹ apart.", "positions_Å": "Al100 1.81 5.21 10.19; Al110 2.68 7.79 10.51; O114 1.64 6.69 11.54; O121 0.65 4.32 11.32; O122 -0.28 8.89 11.29; O124 4.26 7.31 11.25; O132 -0.43 1.50 11.38; H141 1.07 3.53 11.68; H142 -0.14 9.11 12.21; H144 4.47 7.43 12.17; H148 0.41 1.98 11.38; Si155 1.64 6.60 13.20; C156 3.28 7.09 14.00; H157 3.58 8.11 13.76; H158 3.13 7.05 15.08; H159 4.10 6.39 13.77; C160 0.42 7.80 13.99; H161 0.72 8.85 13.85; H162 0.43 7.62 15.07; H163 -0.60 7.65 13.65; C164 1.23 4.96 13.99; H165 0.20 4.65 13.79; H166 1.35 5.08 15.07; H167 1.90 4.16 13.67"}, "difference_spectrum": {"about": "r²SCAN+rVV10's harmonic spectrum of the moving groups alone, after the step less before, for a field along the normal, with Gaussian lines 20 cm⁻¹ wide at half height. These are its largest peaks above 1140 cm⁻¹ that come from the bands given, each as the km/mol of one line of the same height. A band that only shifts makes a loss beside a gain, though one of the two can be too low or too weak to be listed. Gases aren't included. Nor are any groups that were held, whose intensities can change by as much or more, as an adsorbate screens or turns them.", "peaks": [{"per_cm": 3880, "mostly": "O–H stretch of weakly hydrogen-bonded OH on two Al"}, {"per_cm": 3864, "mostly": "O–H stretch of OH on two Al"}, {"per_cm": 3850, "mostly": "O–H stretch of weakly hydrogen-bonded OH on two Al"}, {"per_cm": 3806, "mostly": "O–H stretch of OH on two Al"}, {"per_cm": 3778, "gain": 1.1, "mostly": "O–H stretch of hydrogen-bonded OH on two Al"}, {"per_cm": 3079, "gain": 22, "mostly": "antisymmetric C–H stretch of CH₃ on Si"}, {"per_cm": 3007, "gain": 11, "mostly": "symmetric C–H stretch of CH₃ on Si"}, {"per_cm": 1484, "mostly": "antisymmetric deformation of CH₃ on Si"}, {"per_cm": 1251, "gain": 26, "mostly": "umbrella of CH₃ on Si"}], "held_groups": "By PBEsol's forces in fields of ±0.1 V/Å, and with each bond as a local mode, the held bonds' stretches' summed normal intensity goes from 85 to 79 km/mol for 16 O–H."}, "run_times": ["r²SCAN+rVV10 relaxation in VASP, after a rough warm-up in PBEsol, 2 runs (154 to 166 atoms): 2,614 to 5,475 s each on 32 vCPUs (AMD EPYC).", "r²SCAN+rVV10 force constants and dipole derivatives by finite differences in VASP, after a rough warm-up in PBEsol, 11 runs (154 to 166 atoms): 2,286 to 5,577 s each on 32 vCPUs (AMD EPYC, Intel Xeon).", "rev-vdW-DF2 relaxation in VASP, after a rough warm-up in PBEsol, 2 runs (154 to 166 atoms): 1,733 to 3,250 s each on 16 vCPUs (AMD EPYC).", "rev-vdW-DF2 force constants and dipole derivatives by finite differences in VASP, after a rough warm-up in PBEsol, 9 runs (154 to 166 atoms): 1,138 to 5,253 s each on 16 vCPUs (AMD EPYC, Intel Xeon).", "PBEsol relaxation in VASP, after a rough warm-up in PBEsol, 2 runs (154 to 166 atoms): 1,087 to 1,203 s each on 16 vCPUs (AMD EPYC, Intel Xeon).", "PBEsol force constants and dipole derivatives by finite differences in VASP, after a rough warm-up in PBEsol, 9 runs (154 to 166 atoms): 977 to 3,464 s each on 16 vCPUs (AMD EPYC).", "PBEsol Born charges by perturbation theory in VASP, after a rough warm-up in PBEsol, 2 runs (154 to 166 atoms): 3,474 to 4,507 s each on 16 vCPUs (AMD EPYC).", "PBEsol forces in two fields along the normal in VASP, after a rough warm-up in PBEsol, 2 runs (154 to 166 atoms): 456 to 464 s each on 16 vCPUs (AMD EPYC)."]}